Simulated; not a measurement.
{"formula": "Zr3Rh4Al8", "space_group": "Fm-3m", "property": "relaxed structure and formation energy", "method": {"name": "r²SCAN", "program": "dft", "known_error": "On alloys and other crystals with few anions or none in our tests, it missed measured formation enthalpies by 0.05 eV per atom and volumes by 1.5% on average. Its competing phases and elements may have used any of our builds. Put on one zero, their energies agreed within 0.13 meV per atom in nine of ten, but about one magnetic run in fifty ended in another state."}, "notes": ["A learned potential took the relaxation's first steps, and DFT finished it. No distortion of lower symmetry was looked for, except any that an order of spins or orbitals brings, so the crystal may be unstable against one.", "The hull is built from a list of measured and predicted phases of these elements, in the same method. Most of those were relaxed by a learned potential and then loosely by DFT, which in a few left the potential's cell as it was.", "In our tests the cohesive energies of 22 transition metals missed by 0.4 eV per atom on average, and a compound carries its elements' errors in proportion.", "The states at the Fermi level are averaged over about 0.1 eV.", "A label such as Rh1 counts that element's sites, in the structure's order.", "The formation energy is relative to ω-Zr (lower in r²SCAN than its usual form), fcc Rh and fcc Al.", "Our list of phases has no other structure of this formula, so none was compared."], "values": {"formation_energy_eV_per_atom": -0.91, "energy_above_hull_meV_per_atom": 10, "cohesive_energy_eV_per_atom": 5.42, "band_gap_eV": 0.0, "states_at_fermi_level_per_eV_per_atom": 0.3, "unenhanced_sommerfeld_coefficient_mJ_per_K2_per_mol_of_atoms": 0.7, "density_g_per_cm3": 6.32, "volume_Å3_per_atom": 15.78, "magnetic_order": "none", "dimensions_of_bonding": 3, "is_polar": false, "nearest_neighbours_Å": {"Rh–Al": 2.53, "Zr–Rh": 2.58}, "neighbours": {"Zr": "5 Rh (1 at 2.58 and 4 at 3.14 Å) and 8 Al (4 at 2.95 and 4 at 2.99 Å)", "Rh1": "6 Zr at 2.58 Å [octahedron]", "Rh2": "8 Al at 2.59 Å [cube]", "Rh3": "8 Al (4 at 2.53 and 4 at 2.71 Å) and 4 Zr at 3.14 Å [icosahedron]", "Al1": "3 Rh at 2.53 Å, 6 Al (3 at 2.75 and 3 at 2.94 Å) and 3 Zr at 2.95 Å [icosahedron]", "Al2": "4 Rh (1 at 2.59 and 3 at 2.71 Å), 6 Al (3 at 2.75 and 3 at 2.99 Å) and 3 Zr at 2.99 Å"}, "shortest_distances_of_other_pairs_Å": {"Zr–Zr": 3.65}, "lowest_mixture_of_other_formulas": [{"formula": "Zr6Rh7Al16", "space_group": "Fm-3m", "share_of_atoms": 0.644, "formation_energy_eV_per_atom": -0.901, "structure_is_from": "the Materials Project"}, {"formula": "Zr2RhAl3", "space_group": "P6_3/mmc", "share_of_atoms": 0.2, "formation_energy_eV_per_atom": -0.794, "structure_is_from": "Alexandria"}, {"formula": "RhAl", "space_group": "Pm-3m", "share_of_atoms": 0.156, "formation_energy_eV_per_atom": -1.167, "structure_is_from": "the Materials Project"}], "energy_above_that_mixture_meV_per_atom": 10}, "structure": {"cell": {"a": 12.372}, "sites": [["Zr", "24e", 0.2085, 0, 0], ["Rh", "4a", 0, 0, 0], ["Rh", "4b", 0.5, 0.5, 0.5], ["Rh", "24d", 0, 0.25, 0.25], ["Al", "32f", 0.1659, 0.1659, 0.1659], ["Al", "32f", 0.3791, 0.3791, 0.3791]], "relaxed_in": "r²SCAN", "before_relaxation": {"source": "a calculated one from the Alexandria database", "space_group": "Fm-3m", "cell": {"a": 12.442}, "sites": [["Zr", "24e", 0.2098, 0, 0], ["Rh", "4a", 0, 0, 0], ["Rh", "4b", 0.5, 0.5, 0.5], ["Rh", "24d", 0, 0.25, 0.25], ["Al", "32f", 0.1641, 0.1641, 0.1641], ["Al", "32f", 0.3789, 0.3789, 0.3789]]}}, "notes_on_the_results": {"notes": ["No lower state came from starting with parallel or opposed spins."]}, "run_times": {"relaxation_and_ground_state": ["The learned potential PET-MAD, first guess at the structure, which DFT may not use (30 atoms): 14 s on 4 vCPUs (AMD EPYC).", "r²SCAN single point, 5 runs (30 atoms): from 24 s (4×4×4 k-mesh, light settings) to 51 s (4×4×4 k-mesh, spin-polarised, light settings) on 4 vCPUs (Intel Xeon), summing to 2.9 min.", "r²SCAN single point, 6 runs: from 4 s (30 atoms, 6×6×6 k-mesh) to 56 s (60 atoms, 32 k-points, spin-polarised, light settings) on 16 vCPUs, summing to 2.7 min.", "r²SCAN relaxation (30 atoms, 5×5×5 k-mesh, 5 steps): 6 s on 16 vCPUs (AMD EPYC).", "r²SCAN single point with band energies (30 atoms, 5×5×5 k-mesh, bands at 32 k-points): 14 s on 16 vCPUs (Intel Xeon).", "Together these used 61 vCPU-minutes."]}}